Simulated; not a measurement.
{"formula": "LiInSe2", "space_group": "Pna2_1", "property": "Raman spectrum", "method": {"name": "harmonic modes at Γ, from force constants by displacements in r²SCAN+rVV10, and Born charges and Raman tensors by perturbation theory in r²SCAN, with Placzek's formula for a powder's areas at 532 nm and 300 K, off resonance", "program": "The DFT code, with our own scripts for the modes, their symmetries and their areas", "known_error": "In our tests on 40 insulators, half of 110 measured Raman lines were met within 1.4%, and nine in ten within 7%; the line of largest area was the one that is measured strongest in 8 of 10 crystals (whose spectra we took from memory), and no efficiency was set against a measured one."}, "notes": ["Strongest means of largest area. Widths aren't calculated, and a narrow line may stand taller.", "Only a few kinds of bond are examined in naming a mode's motion, so it may also stretch others.", "Stability away from Γ wasn't calculated.", "The remaining notes are on the crystal's structure and ground state.", "The gap in r²SCAN+rVV10 is typically 20 to 30% too narrow, by our tests."], "caution": "Some of these results are doubtful; see the notes after them.", "structure": {"cell": {"a": 7.22, "b": 8.419, "c": 6.824}, "sites": [["Li", "4a", 0.0872, 0.1233, 0], ["In", "4a", 0.0802, 0.6257, 0.0019], ["Se", "4a", 0.0811, 0.6307, 0.3823], ["Se", "4a", 0.0824, 0.121, 0.3722]], "relaxed_in": "r²SCAN+rVV10", "starting_structure": "a calculated one from the Materials Project"}, "values": {"lines_allowed_by_symmetry": 45, "strongest_line_cm-1": 160, "strongest_line_percent_of_area": 52, "strongest_line_efficiency_1e-9_per_cm_per_sr": 1400, "total_efficiency_1e-9_per_cm_per_sr": 2700, "lines": [{"frequency_cm-1": 42, "symmetry": "A2", "area_percent_of_strongest": null, "kinetic_energy_and_motion": "Se 56%, In 42%"}, {"frequency_cm-1": 42, "symmetry": "A1", "area_percent_of_strongest": null, "kinetic_energy_and_motion": "In 50%, Se 48%"}, {"frequency_cm-1": 44, "symmetry": "B1", "area_percent_of_strongest": null, "kinetic_energy_and_motion": "Se 56%, In 42%"}, {"frequency_cm-1": 54, "symmetry": "A2", "area_percent_of_strongest": "<1", "kinetic_energy_and_motion": "In 61%, Se 39%"}, {"frequency_cm-1": 62, "symmetry": "A1", "area_percent_of_strongest": 2, "kinetic_energy_and_motion": "Se 58%, In 38%"}, {"frequency_cm-1": 69, "symmetry": "B1", "area_percent_of_strongest": 3, "kinetic_energy_and_motion": "Se 57%, In 40%"}, {"frequency_cm-1": 70, "symmetry": "A1", "area_percent_of_strongest": 18, "kinetic_energy_and_motion": "Se 79%, In 15%"}, {"frequency_cm-1": 71, "symmetry": "B2", "area_percent_of_strongest": "<1", "kinetic_energy_and_motion": "Se 58%, In 38%"}, {"frequency_cm-1": 78, "symmetry": "A2", "area_percent_of_strongest": 7, "kinetic_energy_and_motion": "Se 83%"}, {"frequency_cm-1": 81, "symmetry": "B1", "area_percent_of_strongest": 7, "kinetic_energy_and_motion": "Se 67%, In 29%"}, {"frequency_cm-1": 82, "symmetry": "B2", "area_percent_of_strongest": 3, "kinetic_energy_and_motion": "In 64%, Se 35%"}, {"frequency_cm-1": 86, "symmetry": "A1", "area_percent_of_strongest": 20, "kinetic_energy_and_motion": "Se 62%, In 34%"}, {"frequency_cm-1": 89, "symmetry": "A2", "area_percent_of_strongest": 6, "kinetic_energy_and_motion": "Se 59%, In 37%"}, {"frequency_cm-1": 90, "symmetry": "B2", "area_percent_of_strongest": 4, "kinetic_energy_and_motion": "Se 72%, In 22%"}, {"frequency_cm-1": 102, "symmetry": "A2", "area_percent_of_strongest": "<1", "kinetic_energy_and_motion": "Se 77%, In 21%"}, {"frequency_cm-1": 111, "symmetry": "B1", "area_percent_of_strongest": "<1", "kinetic_energy_and_motion": "Se 81%, In 17%"}, {"frequency_cm-1": 119, "symmetry": "B2", "area_percent_of_strongest": "<1", "kinetic_energy_and_motion": "Se 98%"}, {"frequency_cm-1": 160, "symmetry": "A1", "area_percent_of_strongest": 100, "kinetic_energy_and_motion": "Se 100%"}, {"frequency_cm-1": 161, "symmetry": "A2", "area_percent_of_strongest": "<1", "kinetic_energy_and_motion": "Se 88%; stretches In–Se"}, {"frequency_cm-1": 173, "symmetry": "B1", "area_percent_of_strongest": "<1", "kinetic_energy_and_motion": "Se 87%; stretches In–Se"}, {"frequency_cm-1": 190, "symmetry": "B2", "area_percent_of_strongest": "<1", "kinetic_energy_and_motion": "Se 97%; stretches In–Se"}, {"frequency_cm-1": 198, "symmetry": "A1", "area_percent_of_strongest": 2, "kinetic_energy_and_motion": "In 52%, Se 47%; stretches In–Se"}, {"frequency_cm-1": 202, "symmetry": "B2", "area_percent_of_strongest": 1, "kinetic_energy_and_motion": "Se 50%, In 49%; stretches In–Se"}, {"frequency_cm-1": 205, "symmetry": "B2", "area_percent_of_strongest": "<1", "kinetic_energy_and_motion": "Se 50%, In 49%; stretches In–Se"}, {"frequency_cm-1": 205, "symmetry": "A1", "area_percent_of_strongest": 3, "kinetic_energy_and_motion": "Se 66%, In 34%; stretches In–Se"}, {"frequency_cm-1": 208, "symmetry": "B1", "area_percent_of_strongest": 1, "kinetic_energy_and_motion": "Se 67%, In 33%; stretches In–Se"}, {"frequency_cm-1": 208, "symmetry": "A2", "area_percent_of_strongest": "<1", "kinetic_energy_and_motion": "Se 53%, In 47%; stretches In–Se"}, {"frequency_cm-1": 210, "symmetry": "B1", "area_percent_of_strongest": "<1", "kinetic_energy_and_motion": "Se 57%, In 43%; stretches In–Se"}, {"frequency_cm-1": 211, "symmetry": "A2", "area_percent_of_strongest": "<1", "kinetic_energy_and_motion": "Se 65%, In 34%; stretches In–Se"}, {"frequency_cm-1": 212, "symmetry": "B2", "area_percent_of_strongest": 1, "kinetic_energy_and_motion": "Se 69%, In 31%; stretches In–Se"}, {"frequency_cm-1": 214, "symmetry": "A1", "area_percent_of_strongest": 2, "kinetic_energy_and_motion": "Se 66%, In 34%; stretches In–Se"}, {"frequency_cm-1": 216, "symmetry": "A2", "area_percent_of_strongest": 2, "kinetic_energy_and_motion": "Se 64%, In 36%; stretches In–Se"}, {"frequency_cm-1": 217, "symmetry": "B1", "area_percent_of_strongest": "<1", "kinetic_energy_and_motion": "Se 57%, In 42%; stretches In–Se"}, {"frequency_cm-1": 324, "symmetry": "A1", "area_percent_of_strongest": "<1", "kinetic_energy_and_motion": "Li 94%; stretches Li–Se"}, {"frequency_cm-1": 326, "symmetry": "A2", "area_percent_of_strongest": "<1", "kinetic_energy_and_motion": "Li 93%; stretches Li–Se"}, {"frequency_cm-1": 327, "symmetry": "B2", "area_percent_of_strongest": "<1", "kinetic_energy_and_motion": "Li 96%; stretches Li–Se"}, {"frequency_cm-1": 332, "symmetry": "A1", "area_percent_of_strongest": 1, "kinetic_energy_and_motion": "Li 95%; stretches Li–Se"}, {"frequency_cm-1": 333, "symmetry": "A2", "area_percent_of_strongest": "<1", "kinetic_energy_and_motion": "Li 94%; stretches Li–Se"}, {"frequency_cm-1": 334, "symmetry": "B1", "area_percent_of_strongest": "<1", "kinetic_energy_and_motion": "Li 95%; stretches Li–Se"}, {"frequency_cm-1": 336, "symmetry": "B2", "area_percent_of_strongest": "<1", "kinetic_energy_and_motion": "Li 92%; stretches Li–Se"}, {"frequency_cm-1": 341, "symmetry": "B1", "area_percent_of_strongest": "<1", "kinetic_energy_and_motion": "Li 96%; stretches Li–Se"}, {"frequency_cm-1": 347, "symmetry": "A1", "area_percent_of_strongest": 1, "kinetic_energy_and_motion": "Li 93%; stretches Li–Se"}, {"frequency_cm-1": 347, "symmetry": "B1", "area_percent_of_strongest": "<1", "kinetic_energy_and_motion": "Li 93%; stretches Li–Se"}, {"frequency_cm-1": 351, "symmetry": "B2", "area_percent_of_strongest": "<1", "kinetic_energy_and_motion": "Li 96%; stretches Li–Se"}, {"frequency_cm-1": 358, "symmetry": "A2", "area_percent_of_strongest": "<1", "kinetic_energy_and_motion": "Li 96%; stretches Li–Se"}], "optical_modes_by_where_symmetry_allows_them": {"Raman": "12A2", "Raman and infrared": "11A1 + 11B1 + 11B2"}, "mean_electronic_permittivity": 5.31}, "ground_state": {"method": "r²SCAN+rVV10", "program": "dft", "energy_above_hull_meV_per_atom": 0, "magnetic_order": "none"}, "notes_on_the_results": {"notes": ["Its lines under 50 cm⁻¹ aren't counted among the strongest, in the shares or in the efficiencies. They lie close to the laser's own line, and their areas go nearly as the inverse square of an unsure frequency. As calculated, and in percent of the strongest line above 50 cm⁻¹, those areas are 2 at 42, 4 at 42 and 2 at 44 cm⁻¹.", "In the vibration at 160 cm⁻¹, with the largest move of an atom taken as 0.1 Å, the first-order changes of length include +0.05 to +0.06 Å for Li–Se (2.53 to 2.55 Å long) and −0.06 to −0.05 Å for In–Se (2.58 to 2.60 Å long).", "For the three strongest lines above 50 cm⁻¹, the sites with at least 15% of the kinetic energy are: Se1 (53%) and Se2 (47%) in the A1 line at 160 cm⁻¹; Se2 (51%) and In (34%) in the A1 line at 86 cm⁻¹; Se1 (71%) and In (15%) in the A1 line at 70 cm⁻¹. An element's sites are numbered in the structure's order.", "With a least direct gap of only 2.17 eV in r²SCAN+rVV10, the Raman strengths are rough, and in our test a gap of 1.2 eV gave ZnO the wrong strongest line. They grow fast as a gap narrows, so any error in the gap shows in them, and a laser of 2.33 eV that is near the real gap, or above it, gives other strengths, by resonance.", "Polar modes are given at their transverse frequencies, with only the Raman area that is scattered within about 15 cm⁻¹ of those. Their longitudinal and oblique waves scatter at other frequencies, up to 369 cm⁻¹, and are left out of the lines, the total and the shares."]}, "run_times": {"this_property": ["r²SCAN+rVV10 finite-difference Γ-point phonons with their ground state (16 atoms, 36 k-points): 8.9 min on 4 vCPUs (Intel Xeon 6975P-C).", "r²SCAN DFPT permittivity and Born charges with their ground state (16 atoms, 36 k-points, further k-points of its own for the field's response): 3.3 min on 4 vCPUs (Intel Xeon 6975P-C).", "r²SCAN DFPT Raman tensors and χ⁽²⁾ with their ground state (16 atoms, 48 k-points, 100-point k-mesh for the density and further k-points of its own for the field's response): 4.9 min on 16 vCPUs (Intel Xeon).", "Together these used 2.1 vCPU-hours."]}}